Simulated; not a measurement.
{"formula": "Sr2Zn2As3", "space_group": "C2/m", "property": "point defect", "of": {"defect": "interstitial H"}, "method": {"name": "r²SCAN supercell at one k-point, searched from several starting structures in PBEsol, corrected for its size, and set against HSE06's band edges", "program": "VASP 6.6.1, with our DFT code for the band edges and the permittivity, and pydefect 0.10.1 for the correction", "known_error": "Hydrogen's levels were 0.07 eV from measured ones on average in eight semiconductors; formation energies were 0.5 eV off for Schottky and Frenkel pairs, nearly all in halides, and a like calculation of neutral oxygen vacancies was 0.8 eV off."}, "notes": ["H₂ is taken as no richer than at 1000 K and 1 bar, and all else is at 0 K.", "Only its likeliest places were calculated, so a lower one may have been missed. Only the nearest neighbours are listed, so longer bonds may be left out."], "caution": "Some of these results are doubtful; see the notes after them.", "values": {"host_band_gap_eV": 0.65, "stable_charges": [1, -1], "transition_levels": [{"charges": "+1/-1", "above_valence_band_eV": 0.22, "below_conduction_band_eV": 0.43}], "formation_energy_with_fermi_level_at_valence_band_top_eV": {"+1": 1.22, "-1": 1.66}, "formation_energy_with_fermi_level_in_mid_gap_eV": 1.33, "growth_for_these_energies": {"favours_the_defect": "most", "chemical_potentials_from_elements_at_0_K_eV": {"H": -0.71}, "in_equilibrium_with": ["H₂ gas at 1000 K and 1 bar"]}}, "structure": {"cell": {"a": 16.28, "b": 4.28, "c": 11.967, "beta": 126.31}, "sites": [["Sr", "4i", 0.1069, 0, 0.4505], ["Sr", "4i", 0.2337, 0, 0.8369], ["Zn", "4i", 0.0879, 0, 0.1493], ["Zn", "4i", 0.4618, 0, 0.187], ["As", "4i", 0.109, 0, 0.9563], ["As", "4i", 0.3498, 0, 0.7059], ["As", "4i", 0.4252, 0, 0.3751]], "relaxed_in": "r²SCAN", "starting_structure": "a measured one from the Crystallography Open Database"}, "ground_state": {"method": "r²SCAN", "program": "our DFT code", "energy_above_hull_meV_per_atom": 0, "magnetic_order": "none"}, "notes_on_the_results": {"notes": ["Charges from +1 to −1 were calculated, in a supercell of 56 atoms whose images lie 10.4 Å apart. There, at one mean-value k-point, away from Γ, VASP relaxed eleven defect structures with PBEsol, and then, with r²SCAN, the best at each charge that the defect held. A relaxation stops, often at its first step in the second functional, once it is predicted to gain under 4 meV more in the first or 8 meV in the second, and that gain is counted. One that runs out of steps may have up to 50 meV left. The size correction (after Kumagai and Oba) uses a static permittivity of 16.5 to 18.8 by axis, from our DFT code's perturbation theory with r²SCAN. That functional gives this crystal a direct gap of only 0.40 eV, so the permittivity is a rough one, from a coarse k-mesh that avoids the points of high symmetry.", "Aligned by the mean electrostatic potential, HSE06's valence-band top lies 0.21 eV below r²SCAN's, and its conduction-band bottom 0.11 eV above r²SCAN's, whose gap is 0.33 eV with the supercell's settings. Unless it is said below, a deep level stays put while those edges move, so its depth changes by that edge's shift.", "The level (+1/−1) takes more than one electron at once (negative U), and there the charge 0 lies 0.20 eV higher by a hydrogen-like estimate.", "At a charge of +1, it has 1 As at 1.56 Å. At a charge of −1, it has 1 As at 1.66 Å.", "The remaining notes are on the crystal's structure and ground state.", "In r²SCAN, a gap as narrow as this crystal's is often half the real one, or less."]}, "run_times": {"this_property": ["Our DFT code, r²SCAN single point (14 atoms, 36 k-points): 15 s on 4 vCPUs (AMD EPYC).", "Our DFT code, HSE06 single point with band energies (14 atoms, 54 k-points, bands at 6 k-points): 5.1 min on 16 vCPUs (AMD EPYC).", "Our DFT code, r²SCAN single point with band energies (14 atoms, 81 k-points, bands at 4 k-points): 19 s on 4 vCPUs (AMD EPYC).", "Our DFT code, r²SCAN DFPT permittivity and Born charges with their ground state (14 atoms, 30 k-points): 3.9 min on 16 vCPUs (AMD EPYC).", "Our DFT code, r²SCAN DFPT Γ-point phonons with their ground state (14 atoms, 30 k-points): 14 min on 16 vCPUs (AMD EPYC).", "pydefect, finite-size charge corrections, 11 runs: 2 s each on 4 vCPUs (Intel Xeon), summing to 22 s.", "Its runs, timed or not, include those on the perfect crystal, and any on an element, but not those behind its hull of competing phases."]}}